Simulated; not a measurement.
{"formula": "C3H10Br3HgN", "space_group": "P2_1/c", "property": "electric field gradients and quadrupole couplings", "method": {"name": "r²SCAN+rVV10", "program": "dft", "known_error": "These runs use's own PAW data, which differ from the ground state's."}, "notes": ["The gradients are for atoms at rest. Vzz is the tensor's principal value of largest size. A coupling is the size of eQVzz/h, for the isotope's tabulated quadrupole moment Q (Stone, IAEA, INDC(NDS)-0833, 2021). A site's number counts its element's sites in the structure's order.", "Spin–orbit coupling is left out, which can move the gradients at and beside Hg. In our tests it moved some heavy elements' by next to nothing, and Bi's in Bi₂Se₃ by over half.", "We haven't compared a gradient at Hg with measurement, so the known error doesn't cover it.", "Our tests had no ²H, and no ¹⁴N in a molecule. Where water or a CH₃, NH₃ or NH₄ group turns, a measured coupling is an average, and can be far smaller.", "The remaining notes are on the crystal's structure and ground state.", "In a crystal of molecules, the gap in r²SCAN+rVV10 was typically 35 to 45% narrower than by G₀W₀ in our tests."], "values": {"sites": {"N": {"Vzz_1e21_V_per_m2": -1.5, "asymmetry": 0.16, "isotope": "14N", "quadrupole_coupling_size_MHz": 0.741, "highest_NQR_line_MHz": 0.586}, "H1": {"Vzz_1e21_V_per_m2": 2.63, "asymmetry": 0.08, "isotope": "2H", "quadrupole_coupling_size_MHz": 0.182, "highest_NQR_line_MHz": 0.14}, "H2": {"Vzz_1e21_V_per_m2": 2.62, "asymmetry": 0.09, "isotope": "2H", "quadrupole_coupling_size_MHz": 0.181, "highest_NQR_line_MHz": 0.14}, "H3": {"Vzz_1e21_V_per_m2": 2.77, "asymmetry": 0.01, "isotope": "2H", "quadrupole_coupling_size_MHz": 0.192, "highest_NQR_line_MHz": 0.144}, "H4": {"Vzz_1e21_V_per_m2": 2.62, "asymmetry": 0.08, "isotope": "2H", "quadrupole_coupling_size_MHz": 0.181, "highest_NQR_line_MHz": 0.14}, "H5": {"Vzz_1e21_V_per_m2": 2.6, "asymmetry": 0.09, "isotope": "2H", "quadrupole_coupling_size_MHz": 0.18, "highest_NQR_line_MHz": 0.139}, "H6": {"Vzz_1e21_V_per_m2": 2.66, "asymmetry": 0.09, "isotope": "2H", "quadrupole_coupling_size_MHz": 0.184, "highest_NQR_line_MHz": 0.142}, "H7": {"Vzz_1e21_V_per_m2": 2.61, "asymmetry": 0.09, "isotope": "2H", "quadrupole_coupling_size_MHz": 0.18, "highest_NQR_line_MHz": 0.139}, "H8": {"Vzz_1e21_V_per_m2": 2.6, "asymmetry": 0.09, "isotope": "2H", "quadrupole_coupling_size_MHz": 0.18, "highest_NQR_line_MHz": 0.139}, "H9": {"Vzz_1e21_V_per_m2": 2.65, "asymmetry": 0.08, "isotope": "2H", "quadrupole_coupling_size_MHz": 0.183, "highest_NQR_line_MHz": 0.141}, "H10": {"Vzz_1e21_V_per_m2": 2.58, "asymmetry": 0.08, "isotope": "2H", "quadrupole_coupling_size_MHz": 0.178, "highest_NQR_line_MHz": 0.137}, "Hg": {"Vzz_1e21_V_per_m2": 35.3, "asymmetry": 0.19, "Vzz_axis": "at 90° to its shortest bond (to Br)", "isotope": "201Hg", "quadrupole_coupling_size_MHz": 331, "highest_NQR_line_MHz": 166}, "C1": {"Vzz_1e21_V_per_m2": 4.17, "asymmetry": 0.05}, "C2": {"Vzz_1e21_V_per_m2": 4.18, "asymmetry": 0.03}, "C3": {"Vzz_1e21_V_per_m2": 4.06, "asymmetry": 0.05}, "Br1": {"Vzz_1e21_V_per_m2": 30.9, "asymmetry": 0.19, "isotope": "79Br", "quadrupole_coupling_size_MHz": 231, "highest_NQR_line_MHz": 116}, "Br2": {"Vzz_1e21_V_per_m2": 35.7, "asymmetry": 0.07, "isotope": "79Br", "quadrupole_coupling_size_MHz": 266, "highest_NQR_line_MHz": 133}, "Br3": {"Vzz_1e21_V_per_m2": 32.4, "asymmetry": 0.32, "isotope": "79Br", "quadrupole_coupling_size_MHz": 242, "highest_NQR_line_MHz": 123}}}, "structure": {"cell": {"a": 8.563, "b": 14.456, "c": 7.96, "beta": 88.33}, "sites": [["N", "4e", 0.2325, 0.0462, 0.2325], ["H", "4e", 0.0702, 0.1125, 0.396], ["H", "4e", 0.1457, 0.1661, 0.1175], ["H", "4e", 0.1482, 0.0072, 0.1757], ["H", "4e", 0.1468, 0.0057, 0.472], ["H", "4e", 0.2654, 0.1072, 0.4684], ["H", "4e", 0.3056, 0.1122, 0.0075], ["H", "4e", 0.3382, 0.1759, 0.1956], ["H", "4e", 0.3554, 0.5704, 0.8181], ["H", "4e", 0.4075, 0.5331, 0.6105], ["H", "4e", 0.47, 0.0322, 0.2875], ["Hg", "4e", 0.2283, 0.7105, 0.382], ["C", "4e", 0.1738, 0.0696, 0.4052], ["C", "4e", 0.2574, 0.1315, 0.1303], ["C", "4e", 0.3773, 0.5106, 0.7378], ["Br", "4e", 0.0376, 0.676, 0.7382], ["Br", "4e", 0.175, 0.5383, 0.3304], ["Br", "4e", 0.4449, 0.7205, 0.0638]], "relaxed_in": "r²SCAN+rVV10", "starting_structure": "a calculated one from the Materials Project"}, "ground_state": {"method": "r²SCAN+rVV10", "program": "dft", "energy_above_hull_meV_per_atom": 70, "magnetic_order": "none"}, "run_times": {"this_property": ["r²SCAN+rVV10 single point with electric field gradients (72 atoms, 48 k-points): 1.7 min on 4 vCPUs (Intel Xeon)."]}}